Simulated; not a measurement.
{"series": "Loss of Et from TiEtZ3 as a radical, in the gas", "what_changes": "the ligand Z, which stays", "about": "These values are gathered from the members' own records, and the series may have further members that aren't given here. A pair of members is compared in the methods that have both. The methods disagree on it if two put it in opposite orders, each by more than any stated margin, and it's otherwise too close to tell if one is within that margin. Signs are counted likewise. A percentage is null where the mean size is within the margin. Agreement between methods doesn't show that they're right.", "quantities": [{"quantity": "the reaction's enthalpy at 298 K, in kJ/mol", "methods_and_checks": ["Single points, in Gaussian bases, on PBE0-D3(BJ) structures, with shared vibrational and spin–orbit terms. CCSD(T) is in a triple-zeta basis, with MP2's correction to quadruple zeta. A member may never have been made. The check that follows covers only the members that are marked as within it. On 30 measured transition metals' bond enthalpies (nearly all to F, Cl or methyl, and none of them to Zr or Hf), ωB97M-V is off by a mean of 18 kJ/mol (4.8%), and passes the marks that were set beforehand."], "members": [{"member": "TiEt4 (Z = Et)", "note": "It's within the check.", "ωB97M-V": 244.9, "PBE0-D3(BJ)": 240.2, "r²SCAN-D4": 241.5, "ωB97M(2)": 255.9, "CCSD(T)": 261.6}, {"member": "TiEtCl3 (Z = Cl)", "note": "It's within the check. ωB97M-V's reaction energy is 25 kJ/mol below CCSD(T)'s 229 (both electronic), so the main value is unsure.", "ωB97M-V": 194.1, "PBE0-D3(BJ)": 198.8, "r²SCAN-D4": 211.5, "ωB97M(2)": 213.7, "CCSD(T)": 219.4}, {"member": "TiEt(NMe2)3 (Z = NMe2, dimethylamido)", "note": "It's within the check.", "ωB97M-V": 241.9, "PBE0-D3(BJ)": 238.8, "r²SCAN-D4": 241.6, "ωB97M(2)": 259.8, "CCSD(T)": 265.2}, {"member": "TiEt(OMe)3 (Z = OMe, methoxo)", "note": "It's within the check.", "ωB97M-V": 211.8, "PBE0-D3(BJ)": 212.2, "r²SCAN-D4": 220.1, "ωB97M(2)": 224.5, "CCSD(T)": 229.2}], "agreement": {"margin": 4.0, "all methods": {"on_each_member's_sign": {"agree": 4, "disagree": 0}, "on_each_pair's_order": {"agree": 5, "disagree": 0, "too_close_to_tell": 1}}, "PBE0-D3(BJ) against ωB97M-V": {"on_each_member's_sign": {"agree": 4, "disagree": 0}, "on_each_pair's_order": {"agree": 5, "disagree": 0, "too_close_to_tell": 1}, "mean_difference": -0.675, "mean_absolute_difference_as_percent_of_the_mean_size": 1.4, "mean_absolute_difference_in_changes_between_members_as_percent_of_their_mean_size": 17.4}, "r²SCAN-D4 against ωB97M-V": {"on_each_member's_sign": {"agree": 4, "disagree": 0}, "on_each_pair's_order": {"agree": 5, "disagree": 0, "too_close_to_tell": 1}, "mean_difference": 5.5, "mean_absolute_difference_as_percent_of_the_mean_size": 3.3, "mean_absolute_difference_in_changes_between_members_as_percent_of_their_mean_size": 38.9}, "ωB97M(2) against ωB97M-V": {"on_each_member's_sign": {"agree": 4, "disagree": 0}, "on_each_pair's_order": {"agree": 5, "disagree": 0, "too_close_to_tell": 1}, "mean_difference": 15.3, "mean_absolute_difference_as_percent_of_the_mean_size": 6.9, "mean_absolute_difference_in_changes_between_members_as_percent_of_their_mean_size": 17.0}, "CCSD(T) against ωB97M-V": {"on_each_member's_sign": {"agree": 4, "disagree": 0}, "on_each_pair's_order": {"agree": 5, "disagree": 0, "too_close_to_tell": 1}, "mean_difference": 20.7, "mean_absolute_difference_as_percent_of_the_mean_size": 9.3, "mean_absolute_difference_in_changes_between_members_as_percent_of_their_mean_size": 17.4}}}, {"quantity": "the length of the bond that breaks, in Å", "methods_and_checks": ["Relaxed in PBE0-D3(BJ), in the DFT code. On 33 measured gas-phase bond lengths, PBE0-D3(BJ) is off by a mean of 0.009 Å (0.5%), and passes the marks that were set beforehand."], "members": [{"member": "TiEt4 (Z = Et)", "PBE0-D3(BJ)": 2.074}, {"member": "TiEtCl3 (Z = Cl)", "PBE0-D3(BJ)": 2.022}, {"member": "TiEt(NMe2)3 (Z = NMe2, dimethylamido)", "PBE0-D3(BJ)": 2.112}, {"member": "TiEt(OMe)3 (Z = OMe, methoxo)", "PBE0-D3(BJ)": 2.08}]}]}